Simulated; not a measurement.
{"formula": "KGdP4O12", "space_group": "C2/c", "property": "magnetic ground state among collinear orders", "method": {"name": "r²SCAN", "program": "dft", "known_error": "On compounds whose moments are Gd's in our tests, it told rightly whether a magnet has a net moment or is an antiferromagnet in 74 of 88, and gave a net moment to 14 of the 68 antiferromagnets. Its competing phases and elements may have used one too. Put on one zero, their energies agreed within 0.13 meV per atom in nine of ten, but about one magnetic run in fifty ended in another state."}, "notes": ["The moments are spins alone, and a site's is that within a sphere whose radius is about 0.4 of its atom's shortest bond.", "The gap in r²SCAN is typically 20 to 30% too narrow, by our tests."], "caution": "Some of these results are doubtful; see the notes after them.", "values": {"magnetic_order": "ferromagnetic", "kind_of_order_is_decided_in_this_method": false, "net_moment_μB_per_formula_unit": 7.0, "magnetisation_T": 0.34, "site_moments_μB": {"Gd": 6.89}}, "structure": {"cell": {"a": 7.847, "b": 12.37, "c": 10.522, "beta": 110.78}, "sites": [["K", "4e", 0, 0.1837, 0.25], ["Gd", "4e", 0, 0.8805, 0.25], ["P", "8f", 0.0422, 0.3285, 0.9991], ["P", "8f", 0.2179, 0.4771, 0.4399], ["O", "8f", 0.0588, 0.2429, 0.5983], ["O", "8f", 0.0688, 0.428, 0.9125], ["O", "8f", 0.0948, 0.3722, 0.4293], ["O", "8f", 0.1491, 0.0126, 0.4184], ["O", "8f", 0.2117, 0.2989, 0.1138], ["O", "8f", 0.2196, 0.0264, 0.6771]], "relaxed_in": "r²SCAN", "starting_structure": "a measured one from the Crystallography Open Database"}, "ground_state": {"method": "r²SCAN", "program": "dft", "energy_above_hull_meV_per_atom": 0}, "notes_on_the_results": {"notes": ["The lowest orders that were compared lie within 1 meV per magnetic atom of each other, so in this method the crystal would order only below about 10 K, if at all, unless other pairs of spins couple more strongly.", "The magnetic order is undecided, since the lowest states are too close to rank with confidence. One of them has opposed spins and no net moment, and the values are for another.", "This is the lowest state found from ten collinear starts. With the full k-points, and relaxed only where that promised a gain, the best other state, in which the share of Gd–Gd pairs that are opposed is all at 6.03 Å, all at 6.23 Å and none at 7.32 Å, lies within 0.1 meV per Gd of it."]}}